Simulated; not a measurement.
{"formula": "Ca2YNi9", "space_group": "R-3m", "property": "magnetic ground state among collinear orders", "method": {"name": "r²SCAN", "program": "dft", "known_error": "On metals of V to Ni other than oxides and halides in our tests, it told rightly whether a magnet has a net moment or is an antiferromagnet in 82 of 96, made strong magnets' net moments 14% too large on average, and gave moments to 13 of 22 that have no magnetic order. Its competing phases and elements may have used any of our builds. Put on one zero, their energies agreed within 0.13 meV per atom in nine of ten, but about one magnetic run in fifty ended in another state."}, "notes": ["The moments are spins alone, and a site's is that within a sphere whose radius is about 0.4 of its atom's shortest bond.", "A label such as Ni1 counts that element's sites, in the structure's order.", "Moments that are too large can reverse the polarisation's sign, as they do in iron.", "In our tests r²SCAN made most magnetic metals' net moments too large, a few by over half. A weak moment can be several times too large, and even a large one may not be real."], "caution": "Some of these results are doubtful; see the notes after them.", "structure": {"cell": {"a": 4.92, "c": 24.23}, "sites": [["Ca", "6c", 0, 0, 0.1412], ["Y", "3a", 0, 0, 0], ["Ni", "3b", 0, 0, 0.5], ["Ni", "6c", 0, 0, 0.3326], ["Ni", "18h", 0.1657, 0.8343, 0.4134]], "relaxed_in": "r²SCAN", "starting_structure": "a calculated one from the Open Quantum Materials Database"}, "values": {"magnetic_order": "ferromagnetic", "kind_of_order_is_decided_in_this_method": false, "net_moment_μB_per_formula_unit": 2.5, "magnetisation_T": 0.17, "site_moments_μB": {"Ca": -0.05, "Y": -0.07, "Ni1": 0.23, "Ni2": 0.38, "Ni3": 0.38}, "spin_polarisation_at_fermi_level_percent": -40, "list_of_orders": [{"order": "parallel spins", "energy_meV_per_magnetic_atom": 0}, {"order": "spins opposed in all of the Ni3–Ni3 pairs at 4.43 Å (0.4 μB on only 8/9 of the Ni)", "energy_meV_per_magnetic_atom": 3.1}, {"order": "no moments", "energy_meV_per_magnetic_atom": 21}]}, "ground_state": {"method": "r²SCAN", "program": "dft", "energy_above_hull_meV_per_atom": 1}, "notes_on_the_results": {"notes": ["By their coarse meshes of k-points, the list's energies can be several meV off.", "The polarisation is averaged over about 0.1 eV, and is negative since it favours the minority spin.", "The magnetic order is undecided, since the lowest states are too close to rank with confidence. One of them has opposed spins and no net moment, and the values are for another. DFT often gives a metal weak moments that the real one lacks, so this one's may not be real.", "This is the lowest state found from nine collinear starts. The list's distances and energies, per Ni, are from rougher runs with fewer k-points, on the structure relaxed from parallel spins. With the two compared states relaxed and with the full k-points, the best other state lies 2.5 meV per Ni higher."]}}